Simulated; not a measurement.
{"material": "Mo₂B on SiGe(001)", "family": "metallic compounds on silicon and germanium", "design": {"semiconductor": "SiGe", "face": "(001)", "contact": "Mo2B"}, "name": "Mo₂B on SiGe(001)", "semiconductor": "SiGe", "semiconductor_face": "(001)", "contact": "Mo2B", "contact_structure": "relaxed from COD 1511240", "contact_space_group": "I4/mcm", "spin": "none, so any magnetic order is left out", "terminating_element": null, "segregated_element": null, "method": "Periodic cells of alternating semiconductor and contact, each with two interfaces and its own orientation of the contact, which takes the strain. The learned potential PET-MAD chose each cell's endings and arrangement. Our DFT code then relaxed all but the semiconductor's middle in r²SCAN (PAW, 480 eV). A barrier joins r²SCAN's Fermi level to the bulk's HSE06 band edges through the electrostatic potential in that middle, with spin–orbit coupling in the valence edge. It and the interface energy are means of the cell's two interfaces. The interface energy is against the bulk semiconductor and the strained contact, whose strain energy is the learned potential's, at the chemical potentials given, which are in the middle of any range that is left free, and against the pure element for any added atoms. That with no reservoir has each cell at the potentials that favour it least, of those that the two crystals allow. A relaxation has settled once its forces are under 0.12 eV/Å and the next step promises under 0.03 eV, or once they are under 0.35 eV/Å and two steps have gained under 0.03 eV.", "check_against_measurements": {"summary": "This method failed its comparison with measurements on such contacts. Against published barriers of 12 compound contacts on Si and Ge, half of them sputtered nitrides and most with one reading, it was 0.30 eV off (root mean square). The difference between two contacts was 0.36 eV off, which is worse than the 0.26 eV of predicting none, and had the right sign in only 7 of 18 pairs that differ by 0.2 eV or more. Three of the nitrides, including the worst miss, had an amorphous layer at the interface, which the calculation lacks, but it fails without them too. SiGe and interface energies are unchecked. So these values are this method's, and aren't known to be a real contact's.", "properties": {}}, "notes": ["every interface is clean and at 0 K; the search lets the outer 3 to 4 Å of each crystal mix, which for a reactive metal can take up most or all of the contact, as that may be only 11 Å thick", "the search is short and can miss the lowest arrangement, and the barriers have no image lowering or band bending", "the k-mesh is shifted to leave out the zone's centre, so states at a band's very edge aren't sampled; a negative barrier means that the Fermi level lies in the band, and its size is rough", "VASP supplied the band edges' small steps from the k-mesh to the true extrema, and the spin–orbit shift", "SiGe is an ordered crystal, which stands for the alloy with equal parts"], "electron_barrier_eV": 0.6, "hole_barrier_eV": 0.44, "hse06_band_gap_eV": 1.03, "interface_energy_J_per_m2": 1.37, "interface_energy_with_no_reservoir_J_per_m2": 1.61, "values_are": "means over the cells", "cells_without_a_result": 0, "barrier_standard_error_eV": 0.08, "barrier_standard_error_is": "from the 0.14 eV by which such a contact's cells usually scatter", "chemical_potentials_against_the_elements_eV": {"Si": 0.01, "Ge": 0.01, "Mo": -0.24, "B": -0.5}, "cells": [{"contact_face": "(001)", "contact_strains_percent": [0.1, 0.1], "area_angstrom2": 61.5, "formula": "B20Ge32Mo48Si36", "electron_barrier_eV": 0.53, "hole_barrier_eV": 0.5, "interface_energy_J_per_m2": 1.33, "k_mesh": [4, 4, 1], "largest_force_eV_per_angstrom": 0.098, "relaxation_settled": true, "thickest_mixed_layer_angstrom": 0.0, "contact_atoms": 68, "contact_atoms_over_3.6_angstrom_from_the_semiconductors": 44, "structure_from_the_learned_potential": {"lattice_angstrom": [[7.841, 0.0, 0.0], [0.0, 7.841, 0.0], [-0.001, 0.002, 37.273]], "species": ["Mo", "Mo", "Mo", "Mo", "Mo", "Mo", "Mo", "Mo", "B", "B", "B", "B", "Mo", "Mo", "Mo", "Mo", "Mo", "Mo", "Mo", "Mo", "Si", "Si", "Si", "Si", "Ge", "Ge", "Ge", "Ge", "Si", "Si", "Si", "Si", "Ge", "Ge", "Ge", "Ge", "Si", "Si", "Si", "Si", "Ge", "Ge", "Ge", "Ge", "Si", "Si", "Si", "Si", "Ge", "Ge", "Ge", "Ge", "Si", "Si", "Si", "Si", "Ge", "Ge", "Ge", "Ge", "Si", "Si", "Si", "Si", "Ge", "Ge", "Ge", "Ge", "Si", "Si", "Si", "Si", "Ge", "Ge", "Ge", "Ge", "Si", "Si", "Si", "Si", "Ge", "Ge", "Ge", "Ge", "Si", "Si", "Si", "Si", "Mo", "Mo", "Mo", "Mo", "Mo", "Mo", "Mo", "Mo", "B", "B", "B", "B", "Mo", "Mo", "Mo", "Mo", "Mo", "Mo", "Mo", "Mo", "B", "B", "B", "B", "Mo", "Mo", "Mo", "Mo", "Mo", "Mo", "Mo", "Mo", "B", "B", "B", "B", "Mo", "Mo", "Mo", "Mo", "Mo", "Mo", "Mo", "Mo", "B", "B", "B", "B"], "cartesian_positions_angstrom": [[3.284, 1.963, -15.76], [7.205, 5.884, -15.76], [0.634, 1.957, -15.76], [4.554, 5.878, -15.76], [1.958, 7.2, -15.751], [5.878, 3.279, -15.751], [1.962, 4.56, -15.748], [5.883, 0.64, -15.748], [7.84, 3.919, -14.657], [3.92, 7.84, -14.657], [7.842, 7.84, -14.643], [3.922, 3.92, -14.643], [1.96, 3.337, -13.438], [5.88, 7.257, -13.438], [1.962, 0.582, -13.439], [5.882, 4.503, -13.439], [7.264, 1.962, -13.373], [3.343, 5.882, -13.373], [4.496, 1.957, -13.374], [0.576, 5.878, -13.374], [3.916, 7.842, -11.869], [7.838, 7.84, -11.873], [7.836, 3.921, -11.869], [3.918, 3.92, -11.873], [3.961, 1.962, -10.389], [0.04, 5.883, -10.389], [3.888, 5.881, -10.389], [7.809, 1.961, -10.389], [5.885, 5.886, -9.079], [1.964, 1.966, -9.079], [1.963, 5.887, -8.998], [5.884, 1.966, -8.998], [5.881, 7.831, -7.642], [1.961, 3.91, -7.64], [5.881, 3.94, -7.641], [1.961, 0.02, -7.64], [3.921, 3.922, -6.245], [3.921, 0.001, -6.245], [-0.001, 3.922, -6.245], [-0.001, 0.001, -6.245], [3.921, 5.881, -4.852], [3.921, 1.96, -4.852], [0.0, 5.881, -4.852], [0.0, 1.96, -4.852], [5.881, 1.96, -3.465], [5.881, 5.881, -3.465], [1.96, 1.96, -3.465], [1.96, 5.881, -3.465], [5.881, 3.921, -2.079], [5.881, 0.0, -2.079], [1.96, 3.921, -2.079], [1.96, 0.0, -2.079], [0.0, 0.0, -0.693], [0.0, 3.921, -0.693], [3.921, 0.0, -0.693], [3.921, 3.921, -0.693], [0.0, 1.96, 0.693], [0.0, 5.881, 0.693], [3.921, 1.96, 0.693], [3.921, 5.881, 0.693], [1.96, 5.881, 2.079], [1.96, 1.96, 2.079], [5.881, 5.881, 2.079], [5.881, 1.96, 2.079], [1.96, 0.0, 3.465], [1.96, 3.921, 3.465], [5.881, 0.0, 3.465], [5.881, 3.921, 3.465], [3.921, 3.921, 4.852], [3.921, 0.0, 4.852], [7.841, 3.921, 4.852], [7.841, 0.0, 4.852], [3.937, 5.88, 6.249], [3.905, 1.959, 6.249], [7.826, 5.88, 6.249], [7.858, 1.959, 6.249], [5.881, 1.956, 7.601], [1.96, 5.877, 7.602], [1.96, 1.955, 7.689], [5.881, 5.876, 7.689], [1.96, 3.956, 8.997], [5.88, 0.036, 8.997], [1.966, 7.796, 8.998], [5.887, 3.875, 8.998], [7.838, -0.002, 10.472], [3.917, 3.919, 10.472], [7.837, 3.922, 10.482], [3.917, 0.001, 10.482], [1.955, 7.259, 11.983], [5.876, 3.339, 11.983], [1.962, 4.496, 11.984], [5.882, 0.575, 11.984], [0.58, 1.957, 12.045], [4.5, 5.878, 12.045], [7.254, 5.882, 12.047], [3.334, 1.962, 12.047], [7.839, 3.918, 13.25], [3.918, -0.002, 13.25], [7.84, -0.002, 13.267], [3.92, 3.919, 13.267], [4.558, 1.956, 14.355], [7.199, 1.963, 14.357], [0.638, 5.877, 14.355], [3.278, 5.883, 14.356], [1.962, 0.634, 14.367], [5.883, 4.555, 14.367], [1.956, 3.284, 14.367], [5.877, 7.205, 14.367], [7.84, -0.001, 15.495], [3.919, 3.92, 15.495], [7.84, 3.92, 15.518], [3.92, -0.0, 15.518], [4.547, 5.877, 16.746], [0.626, 1.956, 16.746], [5.877, 3.293, 16.747], [1.957, 7.213, 16.747], [7.21, 5.884, 16.747], [3.289, 1.964, 16.747], [5.883, 0.627, 16.749], [1.963, 4.547, 16.749], [7.84, 3.92, 17.928], [3.919, -0.0, 17.928], [7.841, 0.0, 17.948], [3.92, 3.921, 17.948], [4.546, 1.957, 19.13], [0.626, 5.878, 19.13], [5.878, 7.212, 19.132], [1.957, 3.291, 19.132], [7.21, 1.964, 19.132], [3.29, 5.885, 19.132], [5.883, 4.55, 19.133], [1.963, 0.629, 19.133], [7.839, 0.001, 20.355], [3.919, 3.922, 20.355], [7.84, 3.921, 20.377], [3.92, 0.001, 20.377]]}, "structure_relaxed_in_r2scan": {"lattice_angstrom": [[7.841, 0.0, 0.0], [0.0, 7.841, 0.0], [-0.0, -0.003, 37.259]], "species": ["Mo", "Mo", "Mo", "Mo", "Mo", "Mo", "Mo", "Mo", "B", "B", "B", "B", "Mo", "Mo", "Mo", "Mo", "Mo", "Mo", "Mo", "Mo", "Si", "Si", "Si", "Si", "Ge", "Ge", "Ge", "Ge", "Si", "Si", "Si", "Si", "Ge", "Ge", "Ge", "Ge", "Si", "Si", "Si", "Si", "Ge", "Ge", "Ge", "Ge", "Si", "Si", "Si", "Si", "Ge", "Ge", "Ge", "Ge", "Si", "Si", "Si", "Si", "Ge", "Ge", "Ge", "Ge", "Si", "Si", "Si", "Si", "Ge", "Ge", "Ge", "Ge", "Si", "Si", "Si", "Si", "Ge", "Ge", "Ge", "Ge", "Si", "Si", "Si", "Si", "Ge", "Ge", "Ge", "Ge", "Si", "Si", "Si", "Si", "Mo", "Mo", "Mo", "Mo", "Mo", "Mo", "Mo", "Mo", "B", "B", "B", "B", "Mo", "Mo", "Mo", "Mo", "Mo", "Mo", "Mo", "Mo", "B", "B", "B", "B", "Mo", "Mo", "Mo", "Mo", "Mo", "Mo", "Mo", "Mo", "B", "B", "B", "B", "Mo", "Mo", "Mo", "Mo", "Mo", "Mo", "Mo", "Mo", "B", "B", "B", "B"], "cartesian_positions_angstrom": [[3.301, 2.011, -15.749], [7.221, 5.932, -15.749], [0.617, 1.912, -15.75], [4.538, 5.832, -15.75], [1.9, 7.22, -15.736], [5.821, 3.3, -15.736], [2.017, 4.544, -15.737], [5.938, 0.623, -15.737], [7.84, 3.921, -14.746], [3.919, 7.842, -14.746], [7.84, 7.843, -14.488], [3.919, 3.922, -14.488], [1.924, 3.31, -13.433], [5.844, 7.231, -13.432], [1.994, 0.612, -13.432], [5.914, 4.533, -13.432], [7.23, 2.001, -13.378], [3.31, 5.921, -13.378], [4.53, 1.922, -13.38], [0.609, 5.843, -13.38], [3.919, 7.843, -11.795], [7.84, 7.842, -11.904], [7.84, 3.922, -11.795], [3.919, 3.921, -11.904], [3.945, 1.986, -10.407], [0.025, 5.907, -10.407], [3.895, 5.857, -10.408], [7.816, 1.936, -10.408], [5.88, 5.881, -9.065], [1.96, 1.96, -9.064], [1.96, 5.882, -9.002], [5.881, 1.961, -9.004], [5.878, 7.83, -7.642], [1.957, 3.91, -7.64], [5.885, 3.932, -7.642], [1.964, 0.012, -7.64], [3.922, 3.921, -6.248], [3.922, -0.0, -6.243], [-0.001, 3.921, -6.243], [-0.001, -0.0, -6.248], [3.921, 5.881, -4.852], [3.921, 1.96, -4.852], [0.0, 5.881, -4.852], [0.0, 1.96, -4.852], [5.881, 1.96, -3.465], [5.881, 5.881, -3.465], [1.96, 1.96, -3.465], [1.96, 5.881, -3.465], [5.881, 3.921, -2.079], [5.881, 0.0, -2.079], [1.96, 3.921, -2.079], [1.96, 0.0, -2.079], [0.0, 0.0, -0.693], [0.0, 3.921, -0.693], [3.921, 0.0, -0.693], [3.921, 3.921, -0.693], [0.0, 1.96, 0.693], [0.0, 5.881, 0.693], [3.921, 1.96, 0.693], [3.921, 5.881, 0.693], [1.96, 5.881, 2.079], [1.96, 1.96, 2.079], [5.881, 5.881, 2.079], [5.881, 1.96, 2.079], [1.96, 0.0, 3.465], [1.96, 3.921, 3.465], [5.881, 0.0, 3.465], [5.881, 3.921, 3.465], [3.921, 3.921, 4.852], [3.921, 0.0, 4.852], [7.841, 3.921, 4.852], [7.841, 0.0, 4.852], [3.933, 5.878, 6.251], [3.911, 1.963, 6.251], [7.831, 5.884, 6.251], [7.854, 1.958, 6.251], [5.882, 1.96, 7.613], [1.962, 5.88, 7.613], [1.961, 1.959, 7.674], [5.882, 5.879, 7.674], [1.935, 3.944, 9.018], [5.856, 0.024, 9.018], [1.985, 7.815, 9.019], [5.906, 3.894, 9.019], [7.84, -0.001, 10.406], [3.92, 3.919, 10.406], [7.841, 3.919, 10.515], [3.921, -0.002, 10.515], [1.92, 7.23, 11.99], [5.841, 3.309, 11.99], [1.999, 4.529, 11.992], [5.919, 0.608, 11.992], [0.611, 1.923, 12.044], [4.532, 5.844, 12.044], [7.229, 5.914, 12.044], [3.308, 1.994, 12.044], [7.84, 3.919, 13.1], [3.92, -0.002, 13.1], [7.84, -0.002, 13.358], [3.92, 3.919, 13.358], [4.542, 1.9, 14.348], [7.218, 2.017, 14.349], [0.621, 5.821, 14.348], [3.297, 5.938, 14.349], [2.009, 0.617, 14.361], [5.93, 4.538, 14.361], [1.91, 3.3, 14.362], [5.83, 7.221, 14.362], [7.84, -0.002, 15.345], [3.919, 3.919, 15.345], [7.84, 3.919, 15.756], [3.919, -0.002, 15.756], [4.547, 5.794, 16.744], [0.626, 1.873, 16.744], [5.798, 3.29, 16.745], [1.877, 7.21, 16.745], [7.212, 5.964, 16.744], [3.291, 2.044, 16.744], [5.961, 0.628, 16.745], [2.04, 4.548, 16.745], [7.839, 3.919, 17.694], [3.919, -0.002, 17.694], [7.84, -0.002, 18.177], [3.919, 3.919, 18.177], [4.549, 1.877, 19.126], [0.628, 5.798, 19.126], [5.794, 7.212, 19.127], [1.873, 3.291, 19.127], [7.21, 2.04, 19.127], [3.289, 5.961, 19.127], [5.965, 4.547, 19.127], [2.044, 0.626, 19.127], [7.84, -0.002, 20.115], [3.919, 3.919, 20.115], [7.84, 3.919, 20.526], [3.919, -0.002, 20.526]]}}, {"contact_face": "(110)", "contact_strains_percent": [0.1, -1.0], "area_angstrom2": 92.2, "formula": "B30Ge47Mo70Si48", "electron_barrier_eV": 0.66, "hole_barrier_eV": 0.38, "interface_energy_J_per_m2": 1.4, "rough_electron_barriers_at_the_semiconductors_upper_and_lower_faces_from_the_field_in_its_middle_eV": [0.58, 0.73], "k_mesh": [4, 2, 1], "largest_force_eV_per_angstrom": 0.072, "relaxation_settled": true, "thickest_mixed_layer_angstrom": 0.0, "contact_atoms": 100, "contact_atoms_over_3.6_angstrom_from_the_semiconductors": 70, "structure_from_the_learned_potential": {"lattice_angstrom": [[-7.841, 0.0, 0.0], [-3.921, -11.762, 0.0], [-3.898, -4.785, 34.967]], "species": ["Mo", "Mo", "Mo", "Mo", "Mo", "B", "B", "B", "B", "B", "B", "B", "B", "B", "B", "Mo", "Mo", "Mo", "Mo", "Mo", "Mo", "Mo", "Mo", "Mo", "Mo", "Mo", "Mo", "Mo", "Mo", "Mo", "Si", "Ge", "Ge", "Ge", "Ge", "Si", "Si", "Si", "Si", "Ge", "Si", "Ge", "Ge", "Ge", "Ge", "Ge", "Ge", "Si", "Si", "Si", "Si", "Si", "Si", "Ge", "Ge", "Ge", "Ge", "Ge", "Ge", "Si", "Si", "Si", "Si", "Si", "Si", "Ge", "Ge", "Ge", "Ge", "Ge", "Ge", "Si", "Si", "Si", "Si", "Si", "Si", "Ge", "Ge", "Ge", "Ge", "Ge", "Ge", "Si", "Si", "Si", "Si", "Si", "Si", "Ge", "Ge", "Ge", "Ge", "Ge", "Ge", "Si", "Si", "Si", "Si", "Si", "Si", "Ge", "Ge", "Ge", "Ge", "Ge", "Ge", "Si", "Si", "Si", "Si", "Si", "Si", "Ge", "Ge", "Ge", "Ge", "Ge", "Ge", "Si", "Si", "Si", "Si", "Si", "Si", "Mo", "Mo", "Mo", "Mo", "Mo", "Mo", "Mo", "Mo", "Mo", "Mo", "Mo", "Mo", "Mo", "Mo", "Mo", "B", "B", "B", "B", "B", "B", "B", "B", "B", "B", "Mo", "Mo", "Mo", "Mo", "Mo", "Mo", "Mo", "Mo", "Mo", "Mo", "Mo", "Mo", "Mo", "Mo", "Mo", "Mo", "Mo", "Mo", "Mo", "Mo", "B", "B", "B", "B", "B", "B", "B", "B", "B", "B", "Mo", "Mo", "Mo", "Mo", "Mo", "Mo", "Mo", "Mo", "Mo", "Mo", "Mo", "Mo", "Mo", "Mo", "Mo"], "cartesian_positions_angstrom": [[-7.755, -5.811, -14.151], [-7.756, -10.51, -14.15], [-7.756, -1.109, -14.156], [-3.821, -3.45, -14.133], [-3.821, -8.17, -14.116], [-9.796, -11.493, -13.51], [-1.955, -0.133, -13.51], [-5.876, -4.431, -13.502], [-1.949, -2.069, -13.505], [-9.791, -9.554, -13.499], [-1.939, -4.844, -13.499], [-5.868, -2.484, -13.494], [-9.78, -6.771, -13.493], [-5.876, -7.184, -13.487], [-5.869, -9.133, -13.475], [-3.99, -1.092, -12.918], [-3.986, -5.806, -12.918], [-3.99, -10.532, -12.912], [-7.913, -3.458, -12.904], [-7.917, -8.16, -12.878], [-2.603, -3.471, -11.679], [-10.452, -8.146, -11.675], [-6.505, -1.119, -11.618], [-6.494, -10.51, -11.604], [-6.466, -5.8, -11.574], [-1.305, -1.121, -11.521], [-9.151, -10.51, -11.516], [-5.218, -3.459, -11.535], [-5.222, -8.148, -11.515], [-9.14, -5.805, -11.47], [-3.852, -5.778, -10.464], [-3.887, -1.106, -10.362], [-3.886, -10.519, -10.355], [-7.846, -3.35, -10.333], [-7.858, -8.302, -10.296], [-5.9, -1.935, -9.176], [-5.92, -9.823, -9.158], [-1.89, -1.961, -9.135], [-9.721, -9.795, -9.11], [-5.899, -5.88, -9.051], [-1.96, -5.877, -9.029], [-9.848, -7.85, -7.646], [-5.866, 0.004, -7.629], [-1.941, -0.005, -7.628], [-2.002, -3.905, -7.645], [-5.852, -7.902, -7.641], [-5.852, -3.855, -7.637], [-7.85, -7.857, -6.273], [-7.848, -3.899, -6.272], [-3.927, -7.856, -6.231], [-3.924, -3.901, -6.235], [-3.908, -0.009, -6.249], [0.014, 0.005, -6.247], [-7.841, -5.881, -4.852], [-7.841, -1.96, -4.852], [-3.921, -5.881, -4.852], [-3.921, -1.96, -4.852], [-7.841, -9.802, -4.852], [-3.921, -9.802, -4.852], [-5.881, -9.802, -3.465], [-5.881, -5.881, -3.465], [-9.802, -9.802, -3.465], [-1.96, -5.881, -3.465], [-1.96, -1.96, -3.465], [-5.881, -1.96, -3.465], [-5.881, -7.841, -2.079], [-5.881, -3.921, -2.079], [-9.802, -7.841, -2.079], [-1.96, -3.921, -2.079], [-5.881, -11.762, -2.079], [-9.802, -11.762, -2.079], [-3.921, -11.762, -0.693], [-3.921, -7.841, -0.693], [-7.841, -11.762, -0.693], [-7.841, -7.841, -0.693], [-7.841, -3.921, -0.693], [-3.921, -3.921, -0.693], [-3.921, -9.802, 0.693], [-3.921, -5.881, 0.693], [-7.841, -9.802, 0.693], [-7.841, -5.881, 0.693], [-7.841, -1.96, 0.693], [-3.921, -1.96, 0.693], [-5.881, -1.96, 2.079], [-9.802, -9.802, 2.079], [-1.96, -1.96, 2.079], [-5.881, -9.802, 2.079], [-5.881, -5.881, 2.079], [-1.96, -5.881, 2.079], [-9.802, -11.762, 3.465], [-9.802, -7.841, 3.465], [-5.881, -11.762, 3.465], [-5.881, -7.841, 3.465], [-5.881, -3.921, 3.465], [-1.96, -3.921, 3.465], [-3.921, -3.921, 4.852], [-7.841, -11.762, 4.852], [-7.841, -3.921, 4.852], [-3.921, -11.762, 4.852], [-3.921, -7.841, 4.852], [-7.841, -7.841, 4.852], [-3.917, -1.94, 6.263], [-7.835, -9.82, 6.247], [-7.834, -1.943, 6.249], [-3.918, -9.824, 6.26], [-3.927, -5.882, 6.273], [-7.847, -5.882, 6.184], [-9.739, -5.886, 7.622], [-5.96, -5.888, 7.624], [-9.788, -9.864, 7.651], [-1.944, -1.906, 7.655], [-5.884, -1.907, 7.661], [-5.885, -9.863, 7.657], [-9.721, -7.874, 8.972], [-1.878, -3.9, 8.972], [-5.988, -7.874, 8.995], [-5.992, -3.901, 8.995], [-9.81, -11.756, 9.173], [-1.972, -0.007, 9.172], [-3.946, -4.751, 10.085], [-3.944, -7.016, 10.094], [-3.907, -1.098, 10.548], [-3.908, -10.694, 10.542], [-7.846, -8.249, 10.556], [-7.846, -3.523, 10.558], [-6.495, -5.887, 11.561], [-6.498, -1.13, 11.608], [-6.496, -10.651, 11.607], [-10.339, -8.339, 11.599], [-2.499, -3.443, 11.601], [-1.241, -1.161, 11.738], [-9.081, -10.623, 11.736], [-5.267, -8.34, 11.712], [-5.266, -3.441, 11.718], [-9.056, -5.89, 11.746], [-3.806, -5.893, 12.73], [-3.796, -1.194, 13.024], [-3.794, -10.588, 13.021], [-7.712, -8.269, 13.009], [-7.711, -3.513, 13.012], [-5.82, -4.929, 13.522], [-5.822, -6.855, 13.522], [-9.766, -7.271, 13.551], [-1.927, -4.511, 13.553], [-5.834, -11.569, 13.604], [-5.834, -0.211, 13.603], [-5.837, -2.128, 13.615], [-5.835, -9.651, 13.612], [-1.904, -2.537, 13.622], [-9.746, -9.244, 13.62], [-3.948, -3.573, 14.19], [-7.882, -5.892, 14.177], [-3.947, -8.208, 14.19], [-7.872, -10.606, 14.25], [-7.872, -1.175, 14.252], [-5.21, -1.187, 15.645], [-1.288, -3.543, 15.625], [-5.202, -5.891, 15.569], [-9.128, -8.238, 15.624], [-5.21, -10.593, 15.645], [-6.471, -3.543, 15.48], [-2.558, -5.891, 15.442], [-6.47, -8.238, 15.478], [-10.394, -10.591, 15.5], [-2.553, -1.19, 15.5], [-3.809, -3.544, 16.882], [-7.727, -5.891, 16.876], [-3.807, -8.236, 16.882], [-7.726, -10.593, 16.915], [-7.725, -1.189, 16.917], [-9.76, -9.622, 17.532], [-5.839, -11.985, 17.538], [-5.84, -2.581, 17.524], [-1.924, -4.934, 17.503], [-5.836, -7.264, 17.51], [-9.762, -11.558, 17.539], [-1.92, -2.157, 17.533], [-5.838, -4.515, 17.513], [-9.766, -6.845, 17.503], [-5.84, -9.199, 17.523], [-3.954, -10.589, 18.163], [-3.955, -1.191, 18.16], [-7.875, -3.546, 18.148], [-3.954, -5.889, 18.136], [-7.874, -8.234, 18.142], [-9.131, -10.594, 19.576], [-1.288, -1.188, 19.574], [-5.213, -3.539, 19.563], [-9.133, -5.891, 19.552], [-5.21, -8.239, 19.557], [-6.466, -1.188, 19.433], [-2.552, -3.539, 19.416], [-6.473, -5.892, 19.412], [-10.388, -8.238, 19.417], [-6.471, -10.594, 19.425]]}, "structure_relaxed_in_r2scan": {"lattice_angstrom": [[-7.841, 0.0, 0.0], [-3.921, -11.762, 0.0], [-3.914, -4.769, 35.029]], "species": ["Mo", "Mo", "Mo", "Mo", "Mo", "B", "B", "B", "B", "B", "B", "B", "B", "B", "B", "Mo", "Mo", "Mo", "Mo", "Mo", "Mo", "Mo", "Mo", "Mo", "Mo", "Mo", "Mo", "Mo", "Mo", "Mo", "Si", "Ge", "Ge", "Ge", "Ge", "Si", "Si", "Si", "Si", "Ge", "Si", "Ge", "Ge", "Ge", "Ge", "Ge", "Ge", "Si", "Si", "Si", "Si", "Si", "Si", "Ge", "Ge", "Ge", "Ge", "Ge", "Ge", "Si", "Si", "Si", "Si", "Si", "Si", "Ge", "Ge", "Ge", "Ge", "Ge", "Ge", "Si", "Si", "Si", "Si", "Si", "Si", "Ge", "Ge", "Ge", "Ge", "Ge", "Ge", "Si", "Si", "Si", "Si", "Si", "Si", "Ge", "Ge", "Ge", "Ge", "Ge", "Ge", "Si", "Si", "Si", "Si", "Si", "Si", "Ge", "Ge", "Ge", "Ge", "Ge", "Ge", "Si", "Si", "Si", "Si", "Si", "Si", "Ge", "Ge", "Ge", "Ge", "Ge", "Ge", "Si", "Si", "Si", "Si", "Si", "Si", "Mo", "Mo", "Mo", "Mo", "Mo", "Mo", "Mo", "Mo", "Mo", "Mo", "Mo", "Mo", "Mo", "Mo", "Mo", "B", "B", "B", "B", "B", "B", "B", "B", "B", "B", "Mo", "Mo", "Mo", "Mo", "Mo", "Mo", "Mo", "Mo", "Mo", "Mo", "Mo", "Mo", "Mo", "Mo", "Mo", "Mo", "Mo", "Mo", "Mo", "Mo", "B", "B", "B", "B", "B", "B", "B", "B", "B", "B", "Mo", "Mo", "Mo", "Mo", "Mo", "Mo", "Mo", "Mo", "Mo", "Mo", "Mo", "Mo", "Mo", "Mo", "Mo"], "cartesian_positions_angstrom": [[-7.741, -5.813, -14.193], [-7.739, -10.522, -14.176], [-7.739, -1.108, -14.189], [-3.805, -3.457, -14.168], [-3.808, -8.173, -14.162], [-9.773, -11.49, -13.545], [-1.934, -0.143, -13.543], [-5.871, -4.439, -13.56], [-1.93, -2.069, -13.546], [-9.773, -9.567, -13.545], [-1.909, -4.865, -13.54], [-5.865, -2.481, -13.551], [-9.75, -6.758, -13.539], [-5.874, -7.191, -13.552], [-5.866, -9.151, -13.544], [-3.973, -1.084, -12.932], [-3.965, -5.813, -12.973], [-3.972, -10.552, -12.929], [-7.892, -3.468, -12.96], [-7.897, -8.158, -12.954], [-2.615, -3.474, -11.741], [-10.455, -8.149, -11.746], [-6.485, -1.124, -11.633], [-6.473, -10.505, -11.611], [-6.461, -5.809, -11.593], [-1.318, -1.152, -11.511], [-9.165, -10.476, -11.495], [-5.19, -3.475, -11.6], [-5.183, -8.151, -11.604], [-9.141, -5.807, -11.431], [-3.843, -5.803, -10.485], [-3.871, -1.004, -10.344], [-3.864, -10.648, -10.343], [-7.857, -3.418, -10.377], [-7.874, -8.211, -10.372], [-5.885, -1.911, -9.176], [-5.892, -9.856, -9.155], [-1.86, -1.95, -9.11], [-9.708, -9.809, -9.081], [-5.887, -5.879, -9.054], [-2.006, -5.876, -8.998], [-9.849, -7.858, -7.646], [-5.872, 0.0, -7.621], [-1.946, -0.01, -7.619], [-2.003, -3.895, -7.648], [-5.859, -7.914, -7.667], [-5.855, -3.842, -7.662], [-7.849, -7.861, -6.268], [-7.846, -3.896, -6.268], [-3.936, -7.859, -6.227], [-3.93, -3.901, -6.228], [-3.911, -0.016, -6.23], [0.009, 0.009, -6.226], [-7.841, -5.881, -4.852], [-7.841, -1.96, -4.852], [-3.921, -5.881, -4.852], [-3.921, -1.96, -4.852], [-7.841, -9.802, -4.852], [-3.921, -9.802, -4.852], [-5.881, -9.802, -3.465], [-5.881, -5.881, -3.465], [-9.802, -9.802, -3.465], [-1.96, -5.881, -3.465], [-1.96, -1.96, -3.465], [-5.881, -1.96, -3.465], [-5.881, -7.841, -2.079], [-5.881, -3.921, -2.079], [-9.802, -7.841, -2.079], [-1.96, -3.921, -2.079], [-5.881, -11.762, -2.079], [-9.802, -11.762, -2.079], [-3.921, -11.762, -0.693], [-3.921, -7.841, -0.693], [-7.841, -11.762, -0.693], [-7.841, -7.841, -0.693], [-7.841, -3.921, -0.693], [-3.921, -3.921, -0.693], [-3.921, -9.802, 0.693], [-3.921, -5.881, 0.693], [-7.841, -9.802, 0.693], [-7.841, -5.881, 0.693], [-7.841, -1.96, 0.693], [-3.921, -1.96, 0.693], [-5.881, -1.96, 2.079], [-9.802, -9.802, 2.079], [-1.96, -1.96, 2.079], [-5.881, -9.802, 2.079], [-5.881, -5.881, 2.079], [-1.96, -5.881, 2.079], [-9.802, -11.762, 3.465], [-9.802, -7.841, 3.465], [-5.881, -11.762, 3.465], [-5.881, -7.841, 3.465], [-5.881, -3.921, 3.465], [-1.96, -3.921, 3.465], [-3.921, -3.921, 4.852], [-7.841, -11.762, 4.852], [-7.841, -3.921, 4.852], [-3.921, -11.762, 4.852], [-3.921, -7.841, 4.852], [-7.841, -7.841, 4.852], [-3.919, -1.932, 6.253], [-7.842, -9.814, 6.238], [-7.837, -1.948, 6.239], [-3.924, -9.831, 6.252], [-3.925, -5.882, 6.277], [-7.84, -5.881, 6.188], [-9.736, -5.886, 7.615], [-5.953, -5.884, 7.63], [-9.795, -9.86, 7.642], [-1.948, -1.911, 7.644], [-5.888, -1.882, 7.644], [-5.893, -9.887, 7.643], [-9.784, -7.87, 8.951], [-1.933, -3.904, 8.951], [-6.004, -7.895, 8.973], [-6.004, -3.874, 8.972], [-9.874, -11.733, 9.179], [-2.028, -0.037, 9.18], [-3.96, -4.754, 10.05], [-3.962, -7.019, 10.056], [-3.898, -1.154, 10.549], [-3.898, -10.622, 10.543], [-7.844, -8.224, 10.545], [-7.842, -3.546, 10.551], [-6.51, -5.895, 11.643], [-6.474, -1.113, 11.63], [-6.473, -10.665, 11.629], [-10.302, -8.337, 11.582], [-2.457, -3.447, 11.586], [-1.206, -1.185, 11.795], [-9.05, -10.605, 11.79], [-5.252, -8.368, 11.72], [-5.256, -3.419, 11.721], [-9.022, -5.891, 11.797], [-3.798, -5.889, 12.705], [-3.789, -1.226, 13.042], [-3.788, -10.558, 13.04], [-7.688, -8.265, 13.029], [-7.691, -3.516, 13.039], [-5.778, -4.918, 13.566], [-5.776, -6.859, 13.565], [-9.761, -7.282, 13.568], [-1.918, -4.494, 13.575], [-5.825, -11.566, 13.634], [-5.824, -0.215, 13.634], [-5.828, -2.129, 13.646], [-5.828, -9.65, 13.646], [-1.897, -2.571, 13.649], [-9.735, -9.206, 13.64], [-3.942, -3.571, 14.213], [-7.858, -5.89, 14.209], [-3.942, -8.211, 14.213], [-7.871, -10.599, 14.258], [-7.868, -1.18, 14.262], [-5.202, -1.185, 15.672], [-1.288, -3.542, 15.653], [-5.202, -5.884, 15.611], [-9.128, -8.228, 15.647], [-5.202, -10.587, 15.665], [-6.459, -3.54, 15.487], [-2.552, -5.887, 15.44], [-6.462, -8.23, 15.482], [-10.381, -10.58, 15.516], [-2.544, -1.193, 15.519], [-3.804, -3.536, 16.909], [-7.723, -5.876, 16.914], [-3.804, -8.236, 16.906], [-7.724, -10.585, 16.927], [-7.72, -1.182, 16.934], [-9.75, -9.616, 17.554], [-5.836, -11.972, 17.548], [-5.835, -2.574, 17.543], [-1.923, -4.93, 17.53], [-5.835, -7.258, 17.53], [-9.752, -11.556, 17.56], [-1.909, -2.152, 17.554], [-5.832, -4.506, 17.546], [-9.758, -6.839, 17.531], [-5.835, -9.196, 17.536], [-3.941, -10.579, 18.182], [-3.943, -1.188, 18.18], [-7.866, -3.534, 18.177], [-3.943, -5.889, 18.16], [-7.866, -8.229, 18.169], [-9.122, -10.591, 19.608], [-1.293, -1.172, 19.595], [-5.206, -3.532, 19.604], [-9.128, -5.877, 19.595], [-5.211, -8.232, 19.586], [-6.461, -1.181, 19.443], [-2.542, -3.538, 19.438], [-6.463, -5.881, 19.438], [-10.374, -8.229, 19.432], [-6.463, -10.584, 19.434]]}}, {"contact_face": "(110)", "contact_strains_percent": [3.4, -4.2], "area_angstrom2": 92.2, "formula": "B30Ge47Mo70Si48", "electron_barrier_eV": 0.61, "hole_barrier_eV": 0.43, "interface_energy_J_per_m2": 1.39, "rough_electron_barriers_at_the_semiconductors_upper_and_lower_faces_from_the_field_in_its_middle_eV": [0.51, 0.71], "k_mesh": [4, 2, 1], "largest_force_eV_per_angstrom": 0.069, "relaxation_settled": true, "thickest_mixed_layer_angstrom": 0.0, "contact_atoms": 100, "contact_atoms_over_3.6_angstrom_from_the_semiconductors": 70, "structure_from_the_learned_potential": {"lattice_angstrom": [[-7.841, 0.0, 0.0], [-3.921, -11.762, 0.0], [-1.938, 2.682, 34.976]], "species": ["Mo", "Mo", "Mo", "Mo", "Mo", "B", "B", "B", "B", "B", "B", "B", "B", "B", "B", "Mo", "Mo", "Mo", "Mo", "Mo", "Mo", "Mo", "Mo", "Mo", "Mo", "Mo", "Mo", "Mo", "Mo", "Mo", "Ge", "Ge", "Ge", "Ge", "Ge", "Si", "Si", "Si", "Si", "Si", "Si", "Ge", "Ge", "Ge", "Ge", "Ge", "Ge", "Si", "Si", "Si", "Si", "Si", "Si", "Ge", "Ge", "Ge", "Ge", "Ge", "Ge", "Si", "Si", "Si", "Si", "Si", "Si", "Ge", "Ge", "Ge", "Ge", "Ge", "Ge", "Si", "Si", "Si", "Si", "Si", "Si", "Ge", "Ge", "Ge", "Ge", "Ge", "Ge", "Si", "Si", "Si", "Si", "Si", "Si", "Ge", "Ge", "Ge", "Ge", "Ge", "Ge", "Si", "Si", "Si", "Si", "Si", "Si", "Ge", "Ge", "Ge", "Ge", "Ge", "Ge", "Si", "Si", "Si", "Si", "Si", "Si", "Ge", "Ge", "Ge", "Ge", "Ge", "Ge", "Si", "Si", "Si", "Si", "Si", "Si", "Mo", "Mo", "Mo", "Mo", "Mo", "Mo", "Mo", "Mo", "Mo", "Mo", "Mo", "Mo", "Mo", "Mo", "Mo", "B", "B", "B", "B", "B", "B", "B", "B", "B", "B", "Mo", "Mo", "Mo", "Mo", "Mo", "Mo", "Mo", "Mo", "Mo", "Mo", "Mo", "Mo", "Mo", "Mo", "Mo", "Mo", "Mo", "Mo", "Mo", "Mo", "B", "B", "B", "B", "B", "B", "B", "B", "B", "B", "Mo", "Mo", "Mo", "Mo", "Mo", "Mo", "Mo", "Mo", "Mo", "Mo", "Mo", "Mo", "Mo", "Mo", "Mo"], "cartesian_positions_angstrom": [[-5.878, -7.768, -14.141], [-5.874, -3.067, -14.129], [-1.957, -5.398, -14.109], [-9.792, -10.129, -14.131], [-1.958, -0.701, -14.118], [-9.936, -7.724, -13.496], [-3.814, -6.714, -13.494], [-7.735, -9.066, -13.495], [-3.819, -2.005, -13.48], [-7.716, -4.371, -13.48], [-2.119, -2.994, -13.474], [-6.025, -5.368, -13.475], [-6.033, -10.058, -13.49], [-6.021, -0.676, -13.487], [-11.641, -11.432, -13.492], [-7.878, -6.698, -12.884], [-3.964, -9.042, -12.893], [-3.967, -4.329, -12.839], [-7.887, -2.003, -12.876], [-7.884, -11.388, -12.851], [-9.152, -4.272, -11.638], [-5.229, -11.318, -11.645], [-5.23, -6.603, -11.592], [-9.154, -8.971, -11.594], [-5.25, -1.889, -11.553], [-2.637, -6.644, -11.516], [-6.558, -4.29, -11.527], [-6.554, -9.001, -11.516], [-10.484, -11.329, -11.541], [-2.642, -1.937, -11.465], [-7.862, -6.588, -10.334], [-3.944, -8.969, -10.343], [-3.918, -4.361, -10.251], [-7.874, -1.826, -10.325], [-7.829, -11.221, -10.271], [-5.825, -5.891, -9.149], [-2.033, -5.867, -9.114], [-9.763, -9.802, -9.167], [-5.802, -1.971, -9.074], [-5.923, -9.785, -9.116], [-2.057, -1.959, -9.0], [-5.899, 0.007, -7.664], [-5.904, -3.938, -7.669], [-9.808, -7.845, -7.63], [-5.849, -11.738, -7.633], [-5.892, -7.835, -7.618], [-1.918, -3.931, -7.627], [-7.852, -7.835, -6.245], [-7.826, -3.931, -6.234], [-3.927, -7.846, -6.246], [-3.923, -3.935, -6.268], [-3.922, 0.019, -6.267], [0.012, 0.012, -6.241], [-7.841, -5.881, -4.852], [-7.841, -1.96, -4.852], [-3.921, -5.881, -4.852], [-3.921, -1.96, -4.852], [-7.841, -9.802, -4.852], [-3.921, -9.802, -4.852], [-5.881, -9.802, -3.465], [-5.881, -5.881, -3.465], [-9.802, -9.802, -3.465], [-1.96, -5.881, -3.465], [-1.96, -1.96, -3.465], [-5.881, -1.96, -3.465], [-5.881, -7.841, -2.079], [-5.881, -3.921, -2.079], [-9.802, -7.841, -2.079], [-1.96, -3.921, -2.079], [-5.881, -11.762, -2.079], [-9.802, -11.762, -2.079], [-3.921, -11.762, -0.693], [-3.921, -7.841, -0.693], [-7.841, -11.762, -0.693], [-7.841, -7.841, -0.693], [-7.841, -3.921, -0.693], [-3.921, -3.921, -0.693], [-3.921, -9.802, 0.693], [-3.921, -5.881, 0.693], [-7.841, -9.802, 0.693], [-7.841, -5.881, 0.693], [-7.841, -1.96, 0.693], [-3.921, -1.96, 0.693], [-5.881, -1.96, 2.079], [-9.802, -9.802, 2.079], [-1.96, -1.96, 2.079], [-5.881, -9.802, 2.079], [-5.881, -5.881, 2.079], [-1.96, -5.881, 2.079], [-9.802, -11.762, 3.465], [-9.802, -7.841, 3.465], [-5.881, -11.762, 3.465], [-5.881, -7.841, 3.465], [-5.881, -3.921, 3.465], [-1.96, -3.921, 3.465], [-3.921, -3.921, 4.852], [-7.841, -11.762, 4.852], [-7.841, -3.921, 4.852], [-3.921, -11.762, 4.852], [-3.921, -7.841, 4.852], [-7.841, -7.841, 4.852], [-3.915, -1.981, 6.261], [-7.848, -9.802, 6.274], [-7.841, -1.979, 6.247], [-3.928, -9.803, 6.183], [-3.913, -5.864, 6.25], [-7.832, -5.862, 6.265], [-5.818, -9.809, 7.623], [-9.883, -9.804, 7.621], [-1.947, -2.035, 7.66], [-5.861, -5.818, 7.662], [-5.886, -2.009, 7.65], [-1.961, -5.841, 7.66], [-5.79, -7.821, 8.975], [-1.878, -0.038, 8.98], [-5.99, -0.024, 8.99], [-9.917, -7.828, 8.999], [-5.852, -3.898, 9.166], [-1.942, -3.944, 9.178], [-7.87, -10.941, 10.072], [-7.866, -8.676, 10.07], [-7.813, -5.001, 10.514], [-3.913, -2.837, 10.524], [-7.85, -0.375, 10.555], [-3.927, -7.382, 10.557], [-6.55, -2.808, 11.613], [-10.491, -9.838, 11.611], [-2.629, -5.083, 11.626], [-6.464, -7.368, 11.602], [-2.564, -0.531, 11.616], [-5.177, -5.057, 11.716], [-1.271, -2.792, 11.716], [-5.18, -9.807, 11.717], [-5.273, -0.488, 11.706], [-9.186, -7.362, 11.713], [-7.849, -9.855, 12.698], [-7.863, -5.176, 12.992], [-3.944, -2.826, 13.005], [-3.936, -7.538, 13.007], [-7.87, -0.49, 13.01], [-9.919, -10.92, 13.547], [-6.045, -8.53, 13.545], [-7.678, -7.576, 13.546], [-3.787, -0.513, 13.565], [-3.759, -9.936, 13.576], [-6.028, -3.841, 13.601], [-7.689, -2.869, 13.608], [-3.771, -5.225, 13.615], [-2.115, -6.178, 13.616], [-2.1, -1.513, 13.625], [-5.894, -10.914, 14.167], [-9.722, -8.626, 14.181], [-1.928, -3.894, 14.246], [-5.85, -6.231, 14.246], [-5.848, -1.548, 14.252], [-7.182, -3.93, 15.627], [-3.263, -1.575, 15.624], [-11.106, -10.99, 15.596], [-7.179, -8.641, 15.566], [-3.256, -6.291, 15.625], [-0.656, -1.601, 15.512], [-8.487, -11.01, 15.468], [-4.563, -8.668, 15.485], [-8.488, -6.317, 15.504], [-4.569, -3.96, 15.52], [-5.897, -1.639, 16.906], [-5.901, -11.048, 16.876], [-9.809, -8.705, 16.879], [-5.895, -6.352, 16.903], [-1.975, -3.996, 16.91], [-1.825, -1.672, 17.538], [-9.655, -11.086, 17.516], [-5.751, -8.732, 17.514], [-9.658, -6.389, 17.531], [-5.748, -4.025, 17.54], [-4.052, -0.309, 17.522], [-4.037, -9.74, 17.52], [-7.953, -7.395, 17.525], [-4.039, -5.032, 17.538], [-7.959, -2.677, 17.542], [-3.894, -2.722, 18.178], [-7.817, -0.369, 18.168], [-7.814, -9.787, 18.166], [-3.89, -7.447, 18.163], [-7.815, -5.087, 18.174], [-1.311, -2.771, 19.515], [-5.229, -0.416, 19.514], [-5.23, -9.83, 19.5], [-9.149, -7.482, 19.508], [-5.226, -5.124, 19.509], [-2.619, -0.438, 19.508], [-10.457, -9.853, 19.512], [-6.534, -7.499, 19.504], [-2.619, -5.15, 19.51], [-6.536, -2.791, 19.521]]}, "structure_relaxed_in_r2scan": {"lattice_angstrom": [[-7.841, 0.0, 0.0], [-3.921, -11.762, 0.0], [-1.935, 2.686, 35.006]], "species": ["Mo", "Mo", "Mo", "Mo", "Mo", "B", "B", "B", "B", "B", "B", "B", "B", "B", "B", "Mo", "Mo", "Mo", "Mo", "Mo", "Mo", "Mo", "Mo", "Mo", "Mo", "Mo", "Mo", "Mo", "Mo", "Mo", "Ge", "Ge", "Ge", "Ge", "Ge", "Si", "Si", "Si", "Si", "Si", "Si", "Ge", "Ge", "Ge", "Ge", "Ge", "Ge", "Si", "Si", "Si", "Si", "Si", "Si", "Ge", "Ge", "Ge", "Ge", "Ge", "Ge", "Si", "Si", "Si", "Si", "Si", "Si", "Ge", "Ge", "Ge", "Ge", "Ge", "Ge", "Si", "Si", "Si", "Si", "Si", "Si", "Ge", "Ge", "Ge", "Ge", "Ge", "Ge", "Si", "Si", "Si", "Si", "Si", "Si", "Ge", "Ge", "Ge", "Ge", "Ge", "Ge", "Si", "Si", "Si", "Si", "Si", "Si", "Ge", "Ge", "Ge", "Ge", "Ge", "Ge", "Si", "Si", "Si", "Si", "Si", "Si", "Ge", "Ge", "Ge", "Ge", "Ge", "Ge", "Si", "Si", "Si", "Si", "Si", "Si", "Mo", "Mo", "Mo", "Mo", "Mo", "Mo", "Mo", "Mo", "Mo", "Mo", "Mo", "Mo", "Mo", "Mo", "Mo", "B", "B", "B", "B", "B", "B", "B", "B", "B", "B", "Mo", "Mo", "Mo", "Mo", "Mo", "Mo", "Mo", "Mo", "Mo", "Mo", "Mo", "Mo", "Mo", "Mo", "Mo", "Mo", "Mo", "Mo", "Mo", "Mo", "B", "B", "B", "B", "B", "B", "B", "B", "B", "B", "Mo", "Mo", "Mo", "Mo", "Mo", "Mo", "Mo", "Mo", "Mo", "Mo", "Mo", "Mo", "Mo", "Mo", "Mo"], "cartesian_positions_angstrom": [[-5.88, -7.787, -14.157], [-5.877, -3.076, -14.158], [-1.954, -5.408, -14.131], [-9.803, -10.148, -14.148], [-1.966, -0.731, -14.148], [-9.935, -7.732, -13.525], [-3.832, -6.705, -13.514], [-7.732, -9.09, -13.512], [-3.823, -2.01, -13.508], [-7.714, -4.393, -13.513], [-2.131, -2.991, -13.495], [-6.019, -5.383, -13.51], [-6.017, -10.08, -13.523], [-6.01, -0.7, -13.523], [-11.664, -11.428, -13.519], [-7.88, -6.726, -12.936], [-3.955, -9.019, -12.937], [-3.961, -4.309, -12.902], [-7.888, -2.002, -12.94], [-7.881, -11.403, -12.905], [-9.16, -4.288, -11.686], [-5.247, -11.346, -11.69], [-5.233, -6.583, -11.601], [-9.186, -9.002, -11.61], [-5.25, -1.892, -11.55], [-2.611, -6.627, -11.523], [-6.546, -4.302, -11.57], [-6.544, -9.051, -11.519], [-10.486, -11.342, -11.57], [-2.665, -1.949, -11.43], [-7.847, -6.684, -10.352], [-3.959, -8.843, -10.346], [-3.91, -4.319, -10.291], [-7.891, -1.872, -10.374], [-7.826, -11.26, -10.297], [-5.838, -5.896, -9.13], [-2.021, -5.857, -9.114], [-9.777, -9.821, -9.176], [-5.843, -1.973, -9.065], [-5.917, -9.763, -9.096], [-2.022, -1.957, -8.974], [-5.902, 0.004, -7.669], [-5.905, -3.942, -7.671], [-9.806, -7.853, -7.656], [-5.851, -11.723, -7.64], [-5.89, -7.826, -7.61], [-1.925, -3.936, -7.624], [-7.854, -7.832, -6.235], [-7.825, -3.93, -6.225], [-3.92, -7.851, -6.237], [-3.926, -3.941, -6.258], [-3.922, 0.024, -6.26], [0.009, 0.01, -6.231], [-7.841, -5.881, -4.852], [-7.841, -1.96, -4.852], [-3.921, -5.881, -4.852], [-3.921, -1.96, -4.852], [-7.841, -9.802, -4.852], [-3.921, -9.802, -4.852], [-5.881, -9.802, -3.465], [-5.881, -5.881, -3.465], [-9.802, -9.802, -3.465], [-1.96, -5.881, -3.465], [-1.96, -1.96, -3.465], [-5.881, -1.96, -3.465], [-5.881, -7.841, -2.079], [-5.881, -3.921, -2.079], [-9.802, -7.841, -2.079], [-1.96, -3.921, -2.079], [-5.881, -11.762, -2.079], [-9.802, -11.762, -2.079], [-3.921, -11.762, -0.693], [-3.921, -7.841, -0.693], [-7.841, -11.762, -0.693], [-7.841, -7.841, -0.693], [-7.841, -3.921, -0.693], [-3.921, -3.921, -0.693], [-3.921, -9.802, 0.693], [-3.921, -5.881, 0.693], [-7.841, -9.802, 0.693], [-7.841, -5.881, 0.693], [-7.841, -1.96, 0.693], [-3.921, -1.96, 0.693], [-5.881, -1.96, 2.079], [-9.802, -9.802, 2.079], [-1.96, -1.96, 2.079], [-5.881, -9.802, 2.079], [-5.881, -5.881, 2.079], [-1.96, -5.881, 2.079], [-9.802, -11.762, 3.465], [-9.802, -7.841, 3.465], [-5.881, -11.762, 3.465], [-5.881, -7.841, 3.465], [-5.881, -3.921, 3.465], [-1.96, -3.921, 3.465], [-3.921, -3.921, 4.852], [-7.841, -11.762, 4.852], [-7.841, -3.921, 4.852], [-3.921, -11.762, 4.852], [-3.921, -7.841, 4.852], [-7.841, -7.841, 4.852], [-3.919, -1.982, 6.247], [-7.846, -9.799, 6.283], [-7.853, -1.975, 6.233], [-3.925, -9.801, 6.194], [-3.91, -5.864, 6.249], [-7.828, -5.856, 6.259], [-5.816, -9.8, 7.634], [-9.878, -9.795, 7.634], [-1.956, -2.04, 7.65], [-5.859, -5.803, 7.66], [-5.897, -2.0, 7.614], [-1.952, -5.836, 7.658], [-5.793, -7.801, 8.976], [-1.88, -0.05, 8.967], [-5.979, -0.035, 8.972], [-9.919, -7.81, 9.014], [-5.843, -3.867, 9.156], [-1.922, -3.939, 9.197], [-7.863, -10.946, 10.031], [-7.855, -8.698, 10.062], [-7.792, -5.052, 10.524], [-3.948, -2.748, 10.528], [-7.848, -0.325, 10.556], [-3.933, -7.262, 10.556], [-6.566, -2.828, 11.626], [-10.478, -9.827, 11.668], [-2.646, -5.064, 11.638], [-6.453, -7.359, 11.582], [-2.569, -0.533, 11.602], [-5.187, -5.073, 11.765], [-1.292, -2.805, 11.717], [-5.193, -9.827, 11.75], [-5.276, -0.493, 11.681], [-9.21, -7.346, 11.669], [-7.857, -9.838, 12.702], [-7.883, -5.208, 13.026], [-3.952, -2.803, 13.043], [-3.927, -7.558, 13.042], [-7.881, -0.51, 13.043], [-9.91, -10.944, 13.557], [-6.046, -8.538, 13.539], [-7.696, -7.586, 13.538], [-3.802, -0.504, 13.568], [-3.775, -9.961, 13.605], [-6.04, -3.852, 13.611], [-7.691, -2.901, 13.614], [-3.784, -5.224, 13.631], [-2.119, -6.198, 13.623], [-2.115, -1.516, 13.631], [-5.897, -10.948, 14.178], [-9.738, -8.629, 14.198], [-1.933, -3.889, 14.24], [-5.852, -6.249, 14.234], [-5.858, -1.542, 14.242], [-7.18, -3.942, 15.647], [-3.269, -1.582, 15.656], [-11.112, -10.999, 15.616], [-7.174, -8.657, 15.581], [-3.264, -6.285, 15.643], [-0.661, -1.628, 15.526], [-8.496, -11.016, 15.459], [-4.565, -8.686, 15.502], [-8.495, -6.347, 15.512], [-4.579, -3.968, 15.525], [-5.892, -1.629, 16.901], [-5.887, -11.054, 16.888], [-9.82, -8.694, 16.877], [-5.891, -6.347, 16.902], [-1.97, -3.999, 16.914], [-1.834, -1.673, 17.545], [-9.675, -11.073, 17.522], [-5.762, -8.73, 17.518], [-9.679, -6.383, 17.539], [-5.764, -4.013, 17.546], [-4.037, -0.312, 17.517], [-4.023, -9.752, 17.526], [-7.933, -7.417, 17.523], [-4.024, -5.037, 17.539], [-7.935, -2.694, 17.549], [-3.898, -2.739, 18.182], [-7.823, -0.39, 18.189], [-7.817, -9.798, 18.155], [-3.898, -7.463, 18.181], [-7.816, -5.108, 18.183], [-1.305, -2.774, 19.514], [-5.214, -0.417, 19.49], [-5.232, -9.815, 19.501], [-9.139, -7.489, 19.505], [-5.219, -5.113, 19.497], [-2.607, -0.454, 19.514], [-10.455, -9.86, 19.515], [-6.527, -7.506, 19.508], [-2.612, -5.17, 19.515], [-6.53, -2.795, 19.538]]}}], "notes_on_the_results": {"notes": ["the search could add or remove atoms at the chemical potentials given, as if from a reservoir, and the interface energy includes what that gained; had the two crystals been their only source, with pure elements left over, the same cells would give 1.61 J/m², or less if those elements reacted in turn"]}, "run_times": ["structure search with the learned potential PET-MAD, 4 runs (134 to 195 atoms): 933 to 1,471 s each on 16 vCPUs (AMD EPYC).", "r²SCAN relaxation in our DFT code, 3 runs (136 to 195 atoms): 176 to 346 s each on 16 vCPUs (AMD EPYC).", "r²SCAN single point in our DFT code (136 atoms): 443 s on 16 vCPUs (AMD EPYC).", "r²SCAN single point in our DFT code, 2 runs (195 atoms): 156 to 184 s each on 16 vCPUs (AMD EPYC)."]}